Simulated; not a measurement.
{"formula": "TaNi2Rh", "space_group": "Amm2", "property": "orbital make-up of the electronic states", "method": {"name": "r²SCAN, with Löwdin's projections of the states", "program": "our DFT code", "known_error": "In our tests on 61 crystals, our DFT code and VASP agreed within 0.05 eV on a centre and 1 point on a share nine times in ten, but another choice of orbitals often changes a share by 10 to 60% of itself, and typically moves a centre by 0.1 eV, or by 0.3 for an early metal's d and 0.7 for a metal's p."}, "notes": ["Our DFT code projects the states on free atoms' orbitals, made orthogonal by Löwdin's method, and our own script averages over energy, so counts and shares are approximate.", "A shell's centre is the mean energy of the middle 80% of its filled states, over all its element's atoms, and its marks are the means around their 10% and 90% points. Its count includes its share of the bonds, so a formally empty shell has one too.", "Energies are from the Fermi level, and states are counted down to −12 eV, or −17 for Ta 5d. A shell may have gaps between its marks, so its centre is a mean and needn't be a level. Weight in a distant band can pull a mark far out, and the centre too.", "Densities of states are of both spins, and are converged to about 5%, except beside narrow peaks and in dips. Those at the Fermi level are averaged over about 0.1 eV, so beside a steep edge they take in its tail.", "The rest of the states lies in shells that aren't named, such as most elements' outer s, or in no orbital, as between the atoms. Most metals' empty p shells aren't projected on, so their neighbours' counts and shares take in part of that weight.", "These states are calculated without spin–orbit coupling, which would split Ta 5d."], "structure": {"cell": {"a": 4.243, "b": 5.354, "c": 9.075}, "sites": [["Ta", "2a", 0, 0, 0], ["Ta", "2b", 0.5, 0, 0.3305], ["Ni", "2a", 0, 0, 0.5023], ["Ni", "2b", 0.5, 0, 0.8297], ["Ni", "4d", 0, 0.2395, 0.7534], ["Rh", "4e", 0.5, 0.2417, 0.5861]], "relaxed_in": "r²SCAN", "starting_structure": "a calculated one, made by putting other elements into a structure from the Materials Project or the Crystallography Open Database and relaxing it with the learned potential PET-OMat"}, "values": {"filled_shells": {"Ta 5d": {"electrons_per_atom": 3.9, "centre_eV": -3.59, "lower_mark_eV": -5.8, "upper_mark_eV": -1.3}, "Ni 3d": {"electrons_per_atom": 8.8, "centre_eV": -2.34, "lower_mark_eV": -4.2, "upper_mark_eV": -1.0}, "Rh 4d": {"electrons_per_atom": 8.3, "centre_eV": -3.6, "lower_mark_eV": -5.6, "upper_mark_eV": -1.2}}, "states_at_the_fermi_level_per_eV_per_atom": 0.31, "mean_states_per_eV_per_atom_in_ranges_from_the_fermi_level": {"−1.5 to 0 eV": 0.95, "−0.3 to 0 eV": 0.14, "0 to 0.3 eV": 0.64, "0 to 1.5 eV": 0.73}, "shares_at_the_fermi_level_percent": {"Ni 3d": 45, "Ta 5d": 18, "Rh 4d": 17, "the rest": 19}, "states_at_the_fermi_level_per_eV_per_atom_of_its_element": {"Ta 5d": 0.23, "Ni 3d": 0.28, "Rh 4d": 0.21}}, "ground_state": {"method": "r²SCAN", "program": "our DFT code", "energy_above_hull_meV_per_atom": 8, "magnetic_order": "none"}, "notes_on_the_results": {"notes": ["Within 1.5 eV of the Fermi level the density of states, per eV and atom and averaged over about 0.1 eV, is highest (2.04) at the lower end of that range. Within 1.5 eV of the Fermi level it is lowest (0.13) at −0.15 eV."]}, "run_times": {"this_property": ["Our DFT code, r²SCAN single point with density of states (8 atoms, 576 k-points, 3,136-point k-mesh for the density of states): 47 s on 16 vCPUs (AMD EPYC)."]}}